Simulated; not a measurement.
{"formula": "Ag2HfF6", "space_group": "P4_2/mnm", "property": "Bader charges", "method": {"name": "r²SCAN, with Bader's analysis of the density", "program": "our DFT code", "known_error": "In our tests on over 100 crystals, our DFT code's and VASP's mean charges of an element differed by 0.01 e in the median, and by about 0.3 e at most, in perchlorates, where our DFT code's match a calculation with all the electrons."}, "notes": ["A Bader charge is not an oxidation state: in a salt it's usually smaller, and in an alloy it also counts how the atoms share the space.", "Our own script averages the atoms' charges, and gives any maximum of the density on a bond between two like atoms of a non-metal or metalloid to those atoms.", "The values leave out spin–orbit coupling.", "The remaining notes are on the crystal's structure and ground state.", "r²SCAN puts Cu's and Ag's filled d levels too high, so such a compound's gap is typically 1 to 2 eV too narrow, and can close."], "caution": "The crystal's structure or ground state is in some doubt; see the notes after the results.", "structure": {"cell": {"a": 5.301, "c": 10.68}, "sites": [["Ag", "4e", 0, 0, 0.3373], ["Hf", "2a", 0, 0, 0], ["F", "4f", 0.267, 0.267, 0], ["F", "8j", 0.3164, 0.3164, 0.3631]], "relaxed_in": "r²SCAN", "starting_structure": "a calculated one from the Alexandria database"}, "values": {"mean_charges_e": {"Ag": 0.83, "Hf": 2.91, "F": -0.76}, "mean_basin_volumes_Å3": {"Ag": 21.0, "Hf": 9.8, "F": 16.1}}, "ground_state": {"method": "r²SCAN", "program": "our DFT code", "energy_above_hull_meV_per_atom": 49, "magnetic_order": "none"}, "notes_on_the_results": {"notes": ["The remaining notes are on the crystal's structure and ground state.", "The crystal lies 49 meV per atom above another structure of this formula, one built by analogy with a form of K₂HfF₆, in space group C2/c."]}, "run_times": {"this_property": ["Our DFT code, r²SCAN single point with Bader charges (18 atoms, 128 k-points): 24 s on 4 vCPUs (AMD EPYC)."]}}